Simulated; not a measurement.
{"material": "amorphous Si₀.₆Hf₀.₄O₁.₂₂N₀.₅₂ on 4H-SiC", "family": "amorphous insulators on GaN and silicon carbide", "design": {"channel": "4H-SiC", "host": "Si", "guest": "Hf", "share": 0.4, "nitrogen": 0.3}, "what": "one periodic stack of amorphous Si₀.₆Hf₀.₄O₁.₂₂N₀.₅₂ and 4H-SiC(0001), with two interfaces", "formula": "Hf16C120H24N24O56Si144", "method": "Quenched from the melt with the learned potential PET-MAD, and partly relaxed in r²SCAN with the channel's inner planes held. The barriers use this stack's line-up, HSE06 edges for the channel, and dielectric-dependent PBE0 edges for the vibrating glass. The channel is two mirrored halves, whose backs are capped with hydrogen and face each other across a gap.", "check_against_measurements": {"summary": "Barriers for holes were compared with 18 photoemission values from three groups, mostly of simple oxides on GaN. A change of insulator within one group's values was 0.63 eV off, against 1.03 eV for predicting no change, but among the metal oxides alone it was hardly better than predicting no change. Barriers for electrons failed the same check (1.6 eV off, no better than no change), and oxynitrides, the interface's own dipole and the other properties are unchecked.", "properties": {"barrier for holes": {"bar": "missed, with an error in a change of 0.63 eV, where 0.5 was allowed and predicting no change gives 1.03", "least_change_taken_as_resolved": "0.65 eV"}}, "failed": {"barrier for electrons": "an error in a change of 1.63 eV, against a bar of 0.50 and 1.60 for predicting no change"}}, "known_limit": "Against 12 measured cases on GaN and SiC, ten of this method's conduction edges were within about 0.8 eV, as often high as low. MgO's was about 3 eV too low, and that of an oxide of Al and Ti 1.5 eV too high. So a change in the barrier for electrons between insulators was no better than predicting none.", "caveats": ["By our own rule, a cell is partly crystallised if its cations' strongest Bragg peak is over half a perfect crystal's. Glassy ones have 0.15 to 0.4 of it, and some lie between.", "The hybrid's gaps of these glasses can miss those of real films by about 2 eV either way. Silica's is 9.9 eV against a measured 8.9 (Afanas'ev and Stesmans, 2000), and MgO's barriers on GaN are 2.3 eV for holes and 0.1 for electrons, against a measured 1.2 and 2.8 (Supardan and colleagues, 2019)."], "against_photoemission": "This very pair wasn't compared. In the check's SiO₂ on 4H-SiC, the insulator's conduction edge over the channel's valence edge is 0.13 eV above one group's measured value, and the barrier for holes is 0.88 eV above one group's measured value. Nitrogen moves the valence edge, and this design may miss by another amount.", "quench_ps": 13.8, "partly_crystallised": false, "strongest_bragg_peak_of_the_cations": 0.213, "barriers_ev": {"electrons": 2.072, "holes": 0.634}, "r2scan_gap_at_one_k_point_ev": 0.841, "largest_force_left_ev_angstrom": 0.065, "structure_from_learned_potential": {"lattice_angstrom": [[9.228, 5.328, 0.0], [-9.228, 5.328, 0.0], [0.0, 0.0, 45.42]], "sites_fractional": [["Si", 0.9935, 0.4981, 0.6038], ["Si", 0.1589, 0.83, 0.6057], ["Si", 0.9956, 0.0037, 0.6022], ["Si", 0.1639, 0.3325, 0.6006], ["Si", 0.3278, 0.6549, 0.6063], ["Si", 0.3271, 0.1728, 0.6038], ["Si", 0.4999, 0.4993, 0.6049], ["Si", 0.6701, 0.8342, 0.605], ["Si", 0.4966, 1.0, 0.5966], ["Si", 0.6624, 0.3381, 0.6031], ["Si", 0.8273, 0.6647, 0.6061], ["Si", 0.8307, 0.1669, 0.6009], ["C", 0.1662, 0.666, 0.5919], ["C", 0.328, 0.9997, 0.5916], ["C", 0.1616, 0.1645, 0.588], ["C", 0.3339, 0.4993, 0.5892], ["C", 0.4963, 0.8299, 0.5925], ["C", 0.4959, 0.3338, 0.5888], ["C", 0.6636, 0.6668, 0.5903], ["C", 0.8293, 0.9994, 0.588], ["C", 0.6631, 0.1682, 0.5892], ["C", 0.8307, 0.5015, 0.5892], ["C", 0.9962, 0.8337, 0.5911], ["C", 0.9966, 0.3343, 0.5887], ["Si", 0.1665, 0.6663, 0.549], ["Si", 0.3317, 0.9999, 0.5479], ["Si", 0.166, 0.1663, 0.5472], ["Si", 0.3341, 0.5002, 0.5479], ["Si", 0.4993, 0.8316, 0.5482], ["Si", 0.4994, 0.3345, 0.5479], ["Si", 0.6664, 0.6663, 0.5487], ["Si", 0.833, 0.9993, 0.5473], ["Si", 0.6665, 0.1676, 0.547], ["Si", 0.8327, 0.5008, 0.5482], ["Si", 0.9987, 0.8327, 0.5487], ["Si", 0.9994, 0.3338, 0.5475], ["C", 0.1667, 0.5, 0.5342], ["C", 0.3333, 0.8333, 0.5342], ["C", 0.1667, 1.0, 0.5342], ["C", 0.3333, 0.3333, 0.5342], ["C", 0.5, 0.6667, 0.5342], ["C", 0.5, 0.1667, 0.5342], ["C", 0.6667, 0.5, 0.5342], ["C", 0.8333, 0.8333, 0.5342], ["C", 0.6667, 1.0, 0.5342], ["C", 0.8333, 0.3333, 0.5342], ["C", 0.0, 0.6667, 0.5342], ["C", 0.0, 0.1667, 0.5342], ["Si", 0.1667, 0.5, 0.4925], ["Si", 0.3333, 0.8333, 0.4925], ["Si", 0.1667, 1.0, 0.4925], ["Si", 0.3333, 0.3333, 0.4925], ["Si", 0.5, 0.6667, 0.4925], ["Si", 0.5, 0.1667, 0.4925], ["Si", 0.6667, 0.5, 0.4925], ["Si", 0.8333, 0.8333, 0.4925], ["Si", 0.6667, 1.0, 0.4925], ["Si", 0.8333, 0.3333, 0.4925], ["Si", 0.0, 0.6667, 0.4925], ["Si", 0.0, 0.1667, 0.4925], ["C", 0.1667, 0.6667, 0.4786], ["C", 0.3333, 0.0, 0.4786], ["C", 0.1667, 0.1667, 0.4786], ["C", 0.3333, 0.5, 0.4786], ["C", 0.5, 0.8333, 0.4786], ["C", 0.5, 0.3333, 0.4786], ["C", 0.6667, 0.6667, 0.4786], ["C", 0.8333, 0.0, 0.4786], ["C", 0.6667, 0.1667, 0.4786], ["C", 0.8333, 0.5, 0.4786], ["C", 0.0, 0.8333, 0.4786], ["C", 0.0, 0.3333, 0.4786], ["Si", 0.1667, 0.6667, 0.437], ["Si", 0.3333, 0.0, 0.437], ["Si", 0.1667, 0.1667, 0.437], ["Si", 0.3333, 0.5, 0.437], ["Si", 0.5, 0.8333, 0.437], ["Si", 0.5, 0.3333, 0.437], ["Si", 0.6667, 0.6667, 0.437], ["Si", 0.8333, 0.0, 0.437], ["Si", 0.6667, 0.1667, 0.437], ["Si", 0.8333, 0.5, 0.437], ["Si", 0.0, 0.8333, 0.437], ["Si", 0.0, 0.3333, 0.437], ["C", 1.0, 0.5, 0.4233], ["C", 0.1667, 0.8333, 0.4233], ["C", 0.0, 0.0, 0.4233], ["C", 0.1667, 0.3333, 0.4233], ["C", 0.3333, 0.6667, 0.4233], ["C", 0.3333, 0.1667, 0.4233], ["C", 0.5, 0.5, 0.4233], ["C", 0.6667, 0.8333, 0.4233], ["C", 0.5, 1.0, 0.4233], ["C", 0.6667, 0.3333, 0.4233], ["C", 0.8333, 0.6667, 0.4233], ["C", 0.8333, 0.1667, 0.4233], ["Si", 1.0, 0.5, 0.3816], ["Si", 0.1667, 0.8333, 0.3816], ["Si", 0.0, 0.0, 0.3816], ["Si", 0.1667, 0.3333, 0.3816], ["Si", 0.3333, 0.6667, 0.3816], ["Si", 0.3333, 0.1667, 0.3816], ["Si", 0.5, 0.5, 0.3816], ["Si", 0.6667, 0.8333, 0.3816], ["Si", 0.5, 1.0, 0.3816], ["Si", 0.6667, 0.3333, 0.3816], ["Si", 0.8333, 0.6667, 0.3816], ["Si", 0.8333, 0.1667, 0.3816], ["C", 0.1667, 0.6667, 0.3677], ["C", 0.3333, 0.0, 0.3677], ["C", 0.1667, 0.1667, 0.3677], ["C", 0.3333, 0.5, 0.3677], ["C", 0.5, 0.8333, 0.3677], ["C", 0.5, 0.3333, 0.3677], ["C", 0.6667, 0.6667, 0.3677], ["C", 0.8333, 0.0, 0.3677], ["C", 0.6667, 0.1667, 0.3677], ["C", 0.8333, 0.5, 0.3677], ["C", 0.0, 0.8333, 0.3677], ["C", 0.0, 0.3333, 0.3677], ["H", 0.1667, 0.6667, 0.3442], ["H", 0.3333, 0.0, 0.3442], ["H", 0.1667, 0.1667, 0.3442], ["H", 0.3333, 0.5, 0.3442], ["H", 0.5, 0.8333, 0.3442], ["H", 0.5, 0.3333, 0.3442], ["H", 0.6667, 0.6667, 0.3442], ["H", 0.8333, 0.0, 0.3442], ["H", 0.6667, 0.1667, 0.3442], ["H", 0.8333, 0.5, 0.3442], ["H", 0.0, 0.8333, 0.3442], ["H", 0.0, 0.3333, 0.3442], ["Si", 0.0073, 0.5115, 0.9988], ["Si", 0.1731, 0.8382, 0.0007], ["Si", 0.009, 0.012, 0.9996], ["Si", 0.1743, 0.3423, 0.0026], ["Si", 0.3388, 0.6703, 0.0008], ["Si", 0.3394, 0.1721, 0.9986], ["Si", 0.5032, 0.503, 0.0029], ["Si", 0.6705, 0.8399, 0.001], ["Si", 0.5048, 0.0035, 0.9986], ["Si", 0.6698, 0.3385, 0.9992], ["Si", 0.8314, 0.6768, 0.9969], ["Si", 0.8417, 0.1741, 0.9998], ["C", 0.1718, 0.6723, 0.0145], ["C", 0.3384, 0.0052, 0.0132], ["C", 0.1736, 0.1739, 0.0143], ["C", 0.3376, 0.5053, 0.0155], ["C", 0.5039, 0.8383, 0.0138], ["C", 0.5032, 0.3351, 0.0143], ["C", 0.67, 0.6725, 0.0143], ["C", 0.8398, 0.0066, 0.0136], ["C", 0.6723, 0.171, 0.0124], ["C", 0.8376, 0.5096, 0.0112], ["C", 0.0033, 0.8396, 0.0115], ["C", 0.0049, 0.3424, 0.0135], ["Si", 0.1674, 0.6675, 0.0557], ["Si", 0.3344, 0.001, 0.0551], ["Si", 0.1681, 0.1676, 0.0557], ["Si", 0.3337, 0.5008, 0.0565], ["Si", 0.5004, 0.8343, 0.0554], ["Si", 0.5001, 0.3327, 0.0556], ["Si", 0.6678, 0.6677, 0.0557], ["Si", 0.8346, 0.0012, 0.0554], ["Si", 0.6675, 0.1672, 0.0548], ["Si", 0.8342, 0.5023, 0.0544], ["Si", 0.0, 0.8341, 0.0547], ["Si", 0.0004, 0.3352, 0.0555], ["C", 0.1667, 0.5, 0.0692], ["C", 0.3333, 0.8333, 0.0692], ["C", 0.1667, 1.0, 0.0692], ["C", 0.3333, 0.3333, 0.0692], ["C", 0.5, 0.6667, 0.0692], ["C", 0.5, 0.1667, 0.0692], ["C", 0.6667, 0.5, 0.0692], ["C", 0.8333, 0.8333, 0.0692], ["C", 0.6667, 1.0, 0.0692], ["C", 0.8333, 0.3333, 0.0692], ["C", 0.0, 0.6667, 0.0692], ["C", 0.0, 0.1667, 0.0692], ["Si", 0.1667, 0.5, 0.1109], ["Si", 0.3333, 0.8333, 0.1109], ["Si", 0.1667, 1.0, 0.1109], ["Si", 0.3333, 0.3333, 0.1109], ["Si", 0.5, 0.6667, 0.1109], ["Si", 0.5, 0.1667, 0.1109], ["Si", 0.6667, 0.5, 0.1109], ["Si", 0.8333, 0.8333, 0.1109], ["Si", 0.6667, 1.0, 0.1109], ["Si", 0.8333, 0.3333, 0.1109], ["Si", 0.0, 0.6667, 0.1109], ["Si", 0.0, 0.1667, 0.1109], ["C", 0.1667, 0.6667, 0.1248], ["C", 0.3333, 0.0, 0.1248], ["C", 0.1667, 0.1667, 0.1248], ["C", 0.3333, 0.5, 0.1248], ["C", 0.5, 0.8333, 0.1248], ["C", 0.5, 0.3333, 0.1248], ["C", 0.6667, 0.6667, 0.1248], ["C", 0.8333, 0.0, 0.1248], ["C", 0.6667, 0.1667, 0.1248], ["C", 0.8333, 0.5, 0.1248], ["C", 0.0, 0.8333, 0.1248], ["C", 0.0, 0.3333, 0.1248], ["Si", 0.1667, 0.6667, 0.1663], ["Si", 0.3333, 0.0, 0.1663], ["Si", 0.1667, 0.1667, 0.1663], ["Si", 0.3333, 0.5, 0.1663], ["Si", 0.5, 0.8333, 0.1663], ["Si", 0.5, 0.3333, 0.1663], ["Si", 0.6667, 0.6667, 0.1663], ["Si", 0.8333, 0.0, 0.1663], ["Si", 0.6667, 0.1667, 0.1663], ["Si", 0.8333, 0.5, 0.1663], ["Si", 0.0, 0.8333, 0.1663], ["Si", 0.0, 0.3333, 0.1663], ["C", 1.0, 0.5, 0.18], ["C", 0.1667, 0.8333, 0.18], ["C", 0.0, 0.0, 0.18], ["C", 0.1667, 0.3333, 0.18], ["C", 0.3333, 0.6667, 0.18], ["C", 0.3333, 0.1667, 0.18], ["C", 0.5, 0.5, 0.18], ["C", 0.6667, 0.8333, 0.18], ["C", 0.5, 1.0, 0.18], ["C", 0.6667, 0.3333, 0.18], ["C", 0.8333, 0.6667, 0.18], ["C", 0.8333, 0.1667, 0.18], ["Si", 1.0, 0.5, 0.2217], ["Si", 0.1667, 0.8333, 0.2217], ["Si", 0.0, 0.0, 0.2217], ["Si", 0.1667, 0.3333, 0.2217], ["Si", 0.3333, 0.6667, 0.2217], ["Si", 0.3333, 0.1667, 0.2217], ["Si", 0.5, 0.5, 0.2217], ["Si", 0.6667, 0.8333, 0.2217], ["Si", 0.5, 1.0, 0.2217], ["Si", 0.6667, 0.3333, 0.2217], ["Si", 0.8333, 0.6667, 0.2217], ["Si", 0.8333, 0.1667, 0.2217], ["C", 0.1667, 0.6667, 0.2356], ["C", 0.3333, 0.0, 0.2356], ["C", 0.1667, 0.1667, 0.2356], ["C", 0.3333, 0.5, 0.2356], ["C", 0.5, 0.8333, 0.2356], ["C", 0.5, 0.3333, 0.2356], ["C", 0.6667, 0.6667, 0.2356], ["C", 0.8333, 0.0, 0.2356], ["C", 0.6667, 0.1667, 0.2356], ["C", 0.8333, 0.5, 0.2356], ["C", 0.0, 0.8333, 0.2356], ["C", 0.0, 0.3333, 0.2356], ["H", 0.1667, 0.6667, 0.2592], ["H", 0.3333, 0.0, 0.2592], ["H", 0.1667, 0.1667, 0.2592], ["H", 0.3333, 0.5, 0.2592], ["H", 0.5, 0.8333, 0.2592], ["H", 0.5, 0.3333, 0.2592], ["H", 0.6667, 0.6667, 0.2592], ["H", 0.8333, 0.0, 0.2592], ["H", 0.6667, 0.1667, 0.2592], ["H", 0.8333, 0.5, 0.2592], ["H", 0.0, 0.8333, 0.2592], ["H", 0.0, 0.3333, 0.2592], ["O", 0.1728, 0.3418, 0.9649], ["Hf", 0.5398, 0.2793, 0.9283], ["O", 0.1619, 0.299, 0.7389], ["N", 0.2908, 0.8895, 0.6942], ["N", 0.6495, 0.3409, 0.6399], ["O", 0.5989, 0.8607, 0.8121], ["O", 0.5476, 0.4261, 0.8577], ["O", 0.5974, 0.1817, 0.8517], ["N", 0.0382, 0.732, 0.8525], ["O", 0.0497, 0.3364, 0.7841], ["O", 0.0433, 0.5291, 0.8165], ["N", 0.3215, 0.5378, 0.8907], ["Si", 0.5779, 0.4942, 0.7848], ["Si", 0.7345, 0.7745, 0.9408], ["Si", 0.2429, 0.6462, 0.8843], ["N", 0.0209, 0.8411, 0.7597], ["O", 0.0559, 0.2443, 0.9159], ["O", 0.685, 0.7734, 0.8575], ["Hf", 0.141, 0.2028, 0.6682], ["Hf", 0.4504, 0.2315, 0.8411], ["O", 0.7812, 0.7973, 0.7141], ["Si", 0.8239, 0.0163, 0.653], ["N", 0.3211, 0.1918, 0.6405], ["Si", 0.5891, 0.2276, 0.7783], ["O", 0.5062, 0.9966, 0.9629], ["O", 0.01, 0.0663, 0.867], ["Si", 0.1675, 0.073, 0.8743], ["Si", 0.2103, 0.8455, 0.8441], ["Hf", 0.8336, 0.4916, 0.6668], ["N", 0.7755, 0.293, 0.6887], ["Si", 0.3117, 0.0564, 0.7026], ["O", 0.586, 0.6065, 0.8103], ["Hf", 0.7535, 0.9628, 0.7305], ["O", 0.18, 0.3913, 0.8329], ["O", 0.3125, 0.7745, 0.8592], ["O", 0.7314, 0.5771, 0.7673], ["O", 0.9874, 0.703, 0.6913], ["O", 0.0332, 0.5405, 0.9623], ["O", 0.3303, 0.6222, 0.6421], ["Si", 0.6144, 0.188, 0.7052], ["O", 0.2663, 0.2503, 0.8707], ["N", 0.329, 0.3952, 0.6911], ["N", 0.4738, 0.2048, 0.6876], ["N", 0.8621, 0.0666, 0.6885], ["Hf", 0.1087, 0.3129, 0.8719], ["O", 0.4621, 0.406, 0.9136], ["N", 0.6269, 0.2765, 0.7395], ["O", 0.2968, 0.6065, 0.7929], ["N", 0.8172, 0.6576, 0.6432], ["O", 0.8287, 0.4314, 0.8538], ["Hf", 0.4218, 0.8192, 0.7889], ["Hf", 0.7919, 0.9723, 0.8814], ["O", 0.8763, 0.1836, 0.9637], ["Hf", 0.4509, 0.9274, 0.9219], ["O", 0.1785, 0.8269, 0.9638], ["N", 0.5249, 0.321, 0.798], ["Hf", 0.5236, 0.5631, 0.8803], ["Si", 0.8968, 0.2417, 0.6976], ["O", 0.3056, 0.8291, 0.7527], ["O", 0.9842, 0.0314, 0.6389], ["O", 0.1632, 0.3304, 0.6358], ["Si", 0.1312, 0.8395, 0.6768], ["Si", 0.488, 0.3023, 0.6545], ["O", 0.1542, 0.0248, 0.9097], ["Hf", 0.6956, 0.6915, 0.6739], ["O", 0.8119, 0.6997, 0.9606], ["Si", 0.6835, 0.7759, 0.82], ["N", 0.5014, 0.4922, 0.6444], ["Hf", 0.2414, 0.9718, 0.771], ["Hf", 0.8753, 0.6737, 0.7359], ["O", 0.6613, 0.3381, 0.964], ["Si", 0.0224, 0.1987, 0.9493], ["Si", 0.7468, 0.2763, 0.8706], ["O", 0.6134, 0.9489, 0.8986], ["O", 0.4836, 0.0573, 0.7835], ["Si", 0.0092, 0.2243, 0.7577], ["N", 0.3363, 0.1633, 0.9603], ["O", 0.9785, 0.4932, 0.6393], ["O", 0.4986, 0.6807, 0.6864], ["O", 0.4314, 0.0865, 0.9097], ["N", 0.6952, 0.8514, 0.6424], ["N", 0.0316, 0.0449, 0.961], ["N", 0.32, 0.1288, 0.736], ["Si", 0.1808, 0.0571, 0.9437], ["O", 0.8528, 0.1984, 0.8707], ["O", 0.0818, 0.5111, 0.8735], ["Si", 0.3955, 0.5425, 0.6647], ["O", 0.4646, 0.4648, 0.7578], ["O", 0.8469, 0.8535, 0.8072], ["O", 0.5552, 0.8347, 0.7494], ["O", 0.6758, 0.5129, 0.6976], ["N", 0.8754, 0.2303, 0.7362], ["O", 0.2673, 0.8585, 0.8091], ["Si", 0.1491, 0.4713, 0.8058], ["Si", 0.2023, 0.4178, 0.7124], ["N", 0.0686, 0.3409, 0.6877], ["N", 0.2409, 0.735, 0.9151], ["O", 0.5873, 0.6701, 0.9213], ["O", 0.1372, 0.0497, 0.7959], ["O", 0.6767, 0.8464, 0.965], ["N", 0.9188, 0.0413, 0.7619], ["O", 0.4935, 0.5002, 0.9676], ["O", 0.5842, 0.0219, 0.7101], ["O", 0.15, 0.0089, 0.685], ["O", 0.8195, 0.1505, 0.6366], ["Hf", 0.4645, 0.3494, 0.7246], ["O", 0.7047, 0.307, 0.9031], ["Si", 0.8144, 0.3458, 0.7494], ["Si", 0.1847, 0.6811, 0.9497], ["Si", 0.991, 0.5618, 0.8479], ["N", 0.3256, 0.6582, 0.9628], ["O", 0.9188, 0.5097, 0.7396], ["O", 0.148, 0.8285, 0.6415], ["Si", 0.9752, 0.9428, 0.7826], ["Hf", 0.3945, 0.7953, 0.7176], ["N", 0.2631, 0.0219, 0.8531], ["Hf", 0.3659, 0.5097, 0.9381], ["O", 0.2572, 0.5835, 0.72], ["O", 0.7651, 0.2974, 0.7838], ["O", 0.8356, 0.8881, 0.9157]]}, "structure_after_r2scan": {"lattice_angstrom": [[9.228, 5.328, 0.0], [-9.228, 5.328, 0.0], [0.0, 0.0, 45.42]], "sites_fractional": [["Si", 0.9925, 0.4939, 0.6039], ["Si", 0.158, 0.826, 0.6056], ["Si", 0.9948, 0.9997, 0.6019], ["Si", 0.1622, 0.3284, 0.6011], ["Si", 0.3263, 0.6508, 0.6064], ["Si", 0.3257, 0.1684, 0.6039], ["Si", 0.4985, 0.495, 0.6049], ["Si", 0.6688, 0.8299, 0.6051], ["Si", 0.4958, 0.9965, 0.5971], ["Si", 0.661, 0.3332, 0.6032], ["Si", 0.8263, 0.6601, 0.6064], ["Si", 0.8293, 0.1622, 0.6011], ["C", 0.1649, 0.6624, 0.5919], ["C", 0.3269, 0.996, 0.5914], ["C", 0.1607, 0.1614, 0.588], ["C", 0.3322, 0.4952, 0.5894], ["C", 0.4951, 0.8264, 0.5927], ["C", 0.495, 0.3301, 0.5888], ["C", 0.6624, 0.6628, 0.5904], ["C", 0.8283, 0.9957, 0.5879], ["C", 0.6626, 0.1645, 0.589], ["C", 0.8298, 0.4976, 0.5893], ["C", 0.9953, 0.8303, 0.5911], ["C", 0.9954, 0.3304, 0.5889], ["Si", 0.1662, 0.6654, 0.5491], ["Si", 0.3318, 0.9995, 0.5479], ["Si", 0.1659, 0.1659, 0.5474], ["Si", 0.3336, 0.4993, 0.5482], ["Si", 0.4991, 0.8312, 0.5482], ["Si", 0.4992, 0.3339, 0.548], ["Si", 0.6662, 0.6657, 0.5488], ["Si", 0.8328, 0.9987, 0.5474], ["Si", 0.6664, 0.1672, 0.5471], ["Si", 0.8324, 0.5002, 0.5483], ["Si", 0.9985, 0.832, 0.5488], ["Si", 0.9992, 0.333, 0.5477], ["C", 0.1667, 0.5, 0.5342], ["C", 0.3333, 0.8333, 0.5342], ["C", 0.1667, 1.0, 0.5342], ["C", 0.3333, 0.3333, 0.5342], ["C", 0.5, 0.6667, 0.5342], ["C", 0.5, 0.1667, 0.5342], ["C", 0.6667, 0.5, 0.5342], ["C", 0.8333, 0.8333, 0.5342], ["C", 0.6667, 1.0, 0.5342], ["C", 0.8333, 0.3333, 0.5342], ["C", 0.0, 0.6667, 0.5342], ["C", 0.0, 0.1667, 0.5342], ["Si", 0.1667, 0.5, 0.4925], ["Si", 0.3333, 0.8333, 0.4925], ["Si", 0.1667, 1.0, 0.4925], ["Si", 0.3333, 0.3333, 0.4925], ["Si", 0.5, 0.6667, 0.4925], ["Si", 0.5, 0.1667, 0.4925], ["Si", 0.6667, 0.5, 0.4925], ["Si", 0.8333, 0.8333, 0.4925], ["Si", 0.6667, 1.0, 0.4925], ["Si", 0.8333, 0.3333, 0.4925], ["Si", 0.0, 0.6667, 0.4925], ["Si", 0.0, 0.1667, 0.4925], ["C", 0.1667, 0.6667, 0.4786], ["C", 0.3333, 0.0, 0.4786], ["C", 0.1667, 0.1667, 0.4786], ["C", 0.3333, 0.5, 0.4786], ["C", 0.5, 0.8333, 0.4786], ["C", 0.5, 0.3333, 0.4786], ["C", 0.6667, 0.6667, 0.4786], ["C", 0.8333, 0.0, 0.4786], ["C", 0.6667, 0.1667, 0.4786], ["C", 0.8333, 0.5, 0.4786], ["C", 0.0, 0.8333, 0.4786], ["C", 0.0, 0.3333, 0.4786], ["Si", 0.1667, 0.6667, 0.437], ["Si", 0.3333, 0.0, 0.437], ["Si", 0.1667, 0.1667, 0.437], ["Si", 0.3333, 0.5, 0.437], ["Si", 0.5, 0.8333, 0.437], ["Si", 0.5, 0.3333, 0.437], ["Si", 0.6667, 0.6667, 0.437], ["Si", 0.8333, 0.0, 0.437], ["Si", 0.6667, 0.1667, 0.437], ["Si", 0.8333, 0.5, 0.437], ["Si", 0.0, 0.8333, 0.437], ["Si", 0.0, 0.3333, 0.437], ["C", 1.0, 0.5, 0.4233], ["C", 0.1667, 0.8333, 0.4233], ["C", 0.0, 0.0, 0.4233], ["C", 0.1667, 0.3333, 0.4233], ["C", 0.3333, 0.6667, 0.4233], ["C", 0.3333, 0.1667, 0.4233], ["C", 0.5, 0.5, 0.4233], ["C", 0.6667, 0.8333, 0.4233], ["C", 0.5, 1.0, 0.4233], ["C", 0.6667, 0.3333, 0.4233], ["C", 0.8333, 0.6667, 0.4233], ["C", 0.8333, 0.1667, 0.4233], ["Si", 1.0, 0.5, 0.3816], ["Si", 0.1667, 0.8333, 0.3816], ["Si", 0.0, 0.0, 0.3816], ["Si", 0.1667, 0.3333, 0.3816], ["Si", 0.3333, 0.6667, 0.3816], ["Si", 0.3333, 0.1667, 0.3816], ["Si", 0.5, 0.5, 0.3816], ["Si", 0.6667, 0.8333, 0.3816], ["Si", 0.5, 1.0, 0.3816], ["Si", 0.6667, 0.3333, 0.3816], ["Si", 0.8333, 0.6667, 0.3816], ["Si", 0.8333, 0.1667, 0.3816], ["C", 0.1667, 0.6667, 0.3677], ["C", 0.3333, 0.0, 0.3677], ["C", 0.1667, 0.1667, 0.3677], ["C", 0.3333, 0.5, 0.3677], ["C", 0.5, 0.8333, 0.3677], ["C", 0.5, 0.3333, 0.3677], ["C", 0.6667, 0.6667, 0.3677], ["C", 0.8333, 0.0, 0.3677], ["C", 0.6667, 0.1667, 0.3677], ["C", 0.8333, 0.5, 0.3677], ["C", 0.0, 0.8333, 0.3677], ["C", 0.0, 0.3333, 0.3677], ["H", 0.1667, 0.6667, 0.3442], ["H", 0.3333, 0.0, 0.3442], ["H", 0.1667, 0.1667, 0.3442], ["H", 0.3333, 0.5, 0.3442], ["H", 0.5, 0.8333, 0.3442], ["H", 0.5, 0.3333, 0.3442], ["H", 0.6667, 0.6667, 0.3442], ["H", 0.8333, 0.0, 0.3442], ["H", 0.6667, 0.1667, 0.3442], ["H", 0.8333, 0.5, 0.3442], ["H", 0.0, 0.8333, 0.3442], ["H", 0.0, 0.3333, 0.3442], ["Si", 0.0053, 0.5074, 0.9991], ["Si", 0.1723, 0.8345, 0.0004], ["Si", 0.0073, 0.0085, 0.9997], ["Si", 0.1726, 0.3389, 0.0029], ["Si", 0.3382, 0.6677, 0.0004], ["Si", 0.3374, 0.1686, 0.9987], ["Si", 0.502, 0.5005, 0.0027], ["Si", 0.669, 0.8361, 0.0007], ["Si", 0.5047, 0.0012, 0.9989], ["Si", 0.6681, 0.3355, 0.9991], ["Si", 0.8305, 0.6733, 0.9972], ["Si", 0.8403, 0.1711, 0.9998], ["C", 0.1707, 0.6692, 0.0145], ["C", 0.3375, 0.0021, 0.0133], ["C", 0.1721, 0.171, 0.0146], ["C", 0.3365, 0.5029, 0.0155], ["C", 0.5033, 0.8356, 0.0139], ["C", 0.5022, 0.333, 0.0142], ["C", 0.669, 0.6698, 0.0144], ["C", 0.8378, 0.0033, 0.0135], ["C", 0.6718, 0.1693, 0.0126], ["C", 0.8361, 0.5063, 0.0113], ["C", 0.003, 0.8368, 0.0116], ["C", 0.0035, 0.3394, 0.0138], ["Si", 0.1674, 0.667, 0.0556], ["Si", 0.3343, 0.0004, 0.055], ["Si", 0.168, 0.1672, 0.0557], ["Si", 0.3335, 0.5005, 0.0563], ["Si", 0.5002, 0.8335, 0.0553], ["Si", 0.4998, 0.3323, 0.0554], ["Si", 0.6675, 0.6672, 0.0556], ["Si", 0.8341, 0.0006, 0.0553], ["Si", 0.6675, 0.1668, 0.0548], ["Si", 0.8337, 0.5016, 0.0543], ["Si", 0.0001, 0.8337, 0.0546], ["Si", 0.0002, 0.3347, 0.0555], ["C", 0.1667, 0.5, 0.0692], ["C", 0.3333, 0.8333, 0.0692], ["C", 0.1667, 1.0, 0.0692], ["C", 0.3333, 0.3333, 0.0692], ["C", 0.5, 0.6667, 0.0692], ["C", 0.5, 0.1667, 0.0692], ["C", 0.6667, 0.5, 0.0692], ["C", 0.8333, 0.8333, 0.0692], ["C", 0.6667, 1.0, 0.0692], ["C", 0.8333, 0.3333, 0.0692], ["C", 0.0, 0.6667, 0.0692], ["C", 0.0, 0.1667, 0.0692], ["Si", 0.1667, 0.5, 0.1109], ["Si", 0.3333, 0.8333, 0.1109], ["Si", 0.1667, 1.0, 0.1109], ["Si", 0.3333, 0.3333, 0.1109], ["Si", 0.5, 0.6667, 0.1109], ["Si", 0.5, 0.1667, 0.1109], ["Si", 0.6667, 0.5, 0.1109], ["Si", 0.8333, 0.8333, 0.1109], ["Si", 0.6667, 1.0, 0.1109], ["Si", 0.8333, 0.3333, 0.1109], ["Si", 0.0, 0.6667, 0.1109], ["Si", 0.0, 0.1667, 0.1109], ["C", 0.1667, 0.6667, 0.1248], ["C", 0.3333, 0.0, 0.1248], ["C", 0.1667, 0.1667, 0.1248], ["C", 0.3333, 0.5, 0.1248], ["C", 0.5, 0.8333, 0.1248], ["C", 0.5, 0.3333, 0.1248], ["C", 0.6667, 0.6667, 0.1248], ["C", 0.8333, 0.0, 0.1248], ["C", 0.6667, 0.1667, 0.1248], ["C", 0.8333, 0.5, 0.1248], ["C", 0.0, 0.8333, 0.1248], ["C", 0.0, 0.3333, 0.1248], ["Si", 0.1667, 0.6667, 0.1663], ["Si", 0.3333, 0.0, 0.1663], ["Si", 0.1667, 0.1667, 0.1663], ["Si", 0.3333, 0.5, 0.1663], ["Si", 0.5, 0.8333, 0.1663], ["Si", 0.5, 0.3333, 0.1663], ["Si", 0.6667, 0.6667, 0.1663], ["Si", 0.8333, 0.0, 0.1663], ["Si", 0.6667, 0.1667, 0.1663], ["Si", 0.8333, 0.5, 0.1663], ["Si", 0.0, 0.8333, 0.1663], ["Si", 0.0, 0.3333, 0.1663], ["C", 1.0, 0.5, 0.18], ["C", 0.1667, 0.8333, 0.18], ["C", 0.0, 0.0, 0.18], ["C", 0.1667, 0.3333, 0.18], ["C", 0.3333, 0.6667, 0.18], ["C", 0.3333, 0.1667, 0.18], ["C", 0.5, 0.5, 0.18], ["C", 0.6667, 0.8333, 0.18], ["C", 0.5, 1.0, 0.18], ["C", 0.6667, 0.3333, 0.18], ["C", 0.8333, 0.6667, 0.18], ["C", 0.8333, 0.1667, 0.18], ["Si", 1.0, 0.5, 0.2217], ["Si", 0.1667, 0.8333, 0.2217], ["Si", 0.0, 0.0, 0.2217], ["Si", 0.1667, 0.3333, 0.2217], ["Si", 0.3333, 0.6667, 0.2217], ["Si", 0.3333, 0.1667, 0.2217], ["Si", 0.5, 0.5, 0.2217], ["Si", 0.6667, 0.8333, 0.2217], ["Si", 0.5, 1.0, 0.2217], ["Si", 0.6667, 0.3333, 0.2217], ["Si", 0.8333, 0.6667, 0.2217], ["Si", 0.8333, 0.1667, 0.2217], ["C", 0.1667, 0.6667, 0.2356], ["C", 0.3333, 0.0, 0.2356], ["C", 0.1667, 0.1667, 0.2356], ["C", 0.3333, 0.5, 0.2356], ["C", 0.5, 0.8333, 0.2356], ["C", 0.5, 0.3333, 0.2356], ["C", 0.6667, 0.6667, 0.2356], ["C", 0.8333, 0.0, 0.2356], ["C", 0.6667, 0.1667, 0.2356], ["C", 0.8333, 0.5, 0.2356], ["C", 0.0, 0.8333, 0.2356], ["C", 0.0, 0.3333, 0.2356], ["H", 0.1667, 0.6667, 0.2592], ["H", 0.3333, 0.0, 0.2592], ["H", 0.1667, 0.1667, 0.2592], ["H", 0.3333, 0.5, 0.2592], ["H", 0.5, 0.8333, 0.2592], ["H", 0.5, 0.3333, 0.2592], ["H", 0.6667, 0.6667, 0.2592], ["H", 0.8333, 0.0, 0.2592], ["H", 0.6667, 0.1667, 0.2592], ["H", 0.8333, 0.5, 0.2592], ["H", 0.0, 0.8333, 0.2592], ["H", 0.0, 0.3333, 0.2592], ["O", 0.1704, 0.3376, 0.9654], ["Hf", 0.5355, 0.2636, 0.9284], ["O", 0.1582, 0.2811, 0.7383], ["N", 0.2887, 0.8774, 0.694], ["N", 0.6479, 0.3343, 0.6401], ["O", 0.5957, 0.8436, 0.8119], ["O", 0.5429, 0.4058, 0.8587], ["O", 0.5913, 0.1622, 0.8522], ["N", 0.034, 0.7121, 0.8521], ["O", 0.0487, 0.3217, 0.7836], ["O", 0.0402, 0.5098, 0.8165], ["N", 0.3218, 0.5263, 0.8906], ["Si", 0.5741, 0.4765, 0.7852], ["Si", 0.7324, 0.7652, 0.9408], ["Si", 0.2392, 0.6309, 0.884], ["N", 0.0162, 0.8237, 0.7597], ["O", 0.0614, 0.2413, 0.9163], ["O", 0.6801, 0.7566, 0.8575], ["Hf", 0.137, 0.1927, 0.6682], ["Hf", 0.4451, 0.2131, 0.8414], ["O", 0.7791, 0.7849, 0.7141], ["Si", 0.8222, 0.0078, 0.6529], ["N", 0.3196, 0.1863, 0.6406], ["Si", 0.5869, 0.2117, 0.7786], ["O", 0.5099, 0.9948, 0.9634], ["O", 0.0045, 0.05, 0.8676], ["Si", 0.1617, 0.0547, 0.8745], ["Si", 0.2055, 0.8272, 0.844], ["Hf", 0.833, 0.4805, 0.667], ["N", 0.7738, 0.2824, 0.6888], ["Si", 0.3101, 0.0442, 0.7023], ["O", 0.5819, 0.5883, 0.8108], ["Hf", 0.7516, 0.9493, 0.7303], ["O", 0.1779, 0.372, 0.8325], ["O", 0.3088, 0.7577, 0.8588], ["O", 0.726, 0.562, 0.7672], ["O", 0.9862, 0.6907, 0.6913], ["O", 0.0297, 0.5332, 0.9628], ["O", 0.3287, 0.6159, 0.6421], ["Si", 0.6125, 0.1762, 0.7052], ["O", 0.2615, 0.232, 0.8709], ["N", 0.3277, 0.3863, 0.6913], ["N", 0.4722, 0.1942, 0.6874], ["N", 0.8658, 0.0584, 0.6882], ["Hf", 0.1055, 0.2959, 0.8715], ["O", 0.4566, 0.3912, 0.9144], ["N", 0.6253, 0.2616, 0.7397], ["O", 0.296, 0.591, 0.7934], ["N", 0.8154, 0.6489, 0.6435], ["O", 0.8252, 0.4113, 0.8537], ["Hf", 0.4185, 0.8034, 0.7888], ["Hf", 0.7841, 0.9551, 0.8811], ["O", 0.8758, 0.1807, 0.9638], ["Hf", 0.4463, 0.9086, 0.9236], ["O", 0.1774, 0.8193, 0.9636], ["N", 0.5235, 0.3048, 0.7986], ["Hf", 0.5219, 0.5471, 0.8805], ["Si", 0.8957, 0.2314, 0.6976], ["O", 0.3022, 0.8133, 0.7526], ["O", 0.9831, 0.0243, 0.6386], ["O", 0.1606, 0.3231, 0.6363], ["Si", 0.1293, 0.8282, 0.6767], ["Si", 0.4865, 0.2959, 0.6545], ["O", 0.1497, 0.0102, 0.9101], ["Hf", 0.6925, 0.6805, 0.6738], ["O", 0.8122, 0.6948, 0.961], ["Si", 0.6794, 0.7583, 0.82], ["N", 0.4991, 0.4851, 0.6446], ["Hf", 0.2369, 0.9548, 0.771], ["Hf", 0.8706, 0.6573, 0.7359], ["O", 0.6579, 0.3318, 0.9639], ["Si", 0.021, 0.1935, 0.9494], ["Si", 0.7413, 0.2579, 0.8708], ["O", 0.6071, 0.9297, 0.8998], ["O", 0.4807, 0.0415, 0.7837], ["Si", 0.0066, 0.2078, 0.7575], ["N", 0.3322, 0.1564, 0.9605], ["O", 0.9778, 0.4864, 0.6393], ["O", 0.4944, 0.6725, 0.6864], ["O", 0.4259, 0.0671, 0.9113], ["N", 0.6935, 0.843, 0.6426], ["N", 0.0305, 0.0416, 0.9612], ["N", 0.3192, 0.1144, 0.7359], ["Si", 0.1773, 0.0495, 0.9438], ["O", 0.8462, 0.1794, 0.8714], ["O", 0.0792, 0.4928, 0.8733], ["Si", 0.3913, 0.5334, 0.6648], ["O", 0.4583, 0.4451, 0.7585], ["O", 0.8428, 0.8355, 0.8072], ["O", 0.5534, 0.8224, 0.7491], ["O", 0.6734, 0.5011, 0.6973], ["N", 0.873, 0.2154, 0.7362], ["O", 0.2631, 0.8421, 0.8089], ["Si", 0.1477, 0.4542, 0.8057], ["Si", 0.2005, 0.406, 0.7128], ["N", 0.0674, 0.3342, 0.688], ["N", 0.2323, 0.7186, 0.9145], ["O", 0.5894, 0.6567, 0.9209], ["O", 0.1329, 0.0323, 0.7959], ["O", 0.6726, 0.8369, 0.9647], ["N", 0.9148, 0.0251, 0.7621], ["O", 0.4905, 0.4963, 0.9675], ["O", 0.5822, 0.0097, 0.7096], ["O", 0.148, 0.9975, 0.6849], ["O", 0.8158, 0.1416, 0.6367], ["Hf", 0.4609, 0.335, 0.7248], ["O", 0.6998, 0.2896, 0.9033], ["Si", 0.8123, 0.3304, 0.7497], ["Si", 0.1794, 0.6711, 0.9494], ["Si", 0.987, 0.5422, 0.8477], ["N", 0.325, 0.6551, 0.9622], ["O", 0.9159, 0.495, 0.74], ["O", 0.1467, 0.8207, 0.6414], ["Si", 0.9709, 0.9255, 0.7825], ["Hf", 0.3923, 0.7822, 0.7174], ["N", 0.2574, 0.0027, 0.8537], ["Hf", 0.3607, 0.4972, 0.9377], ["O", 0.2562, 0.5705, 0.7215], ["O", 0.7626, 0.2801, 0.784], ["O", 0.8345, 0.8815, 0.9161]]}, "definitions": "The barrier for holes is the channel's valence edge less the insulator's, and that for electrons is the insulator's conduction edge less the channel's. By our own rule, the glass's valence edge passes over one filled level for every 20 anions, which in oxides usually puts it 0.2 to 0.7 eV under the highest, and with nitrogen can put it further. Its conduction edge passes over up to as many empty levels that are spread over fewer than ten atoms.", "run_times": ["r²SCAN and HSE06 on the channel's crystal (8 atoms): 8 s on 16 vCPUs (Intel Xeon).", "melt, quench and vibrations of the glass with PET-MAD, 6 runs (115 atoms): 2,382 to 3,202 s each on 4 vCPUs (AMD EPYC).", "r²SCAN relaxation of the glass in the DFT code, 6 runs (115 atoms): 391 to 958 s each on 16 vCPUs (Intel Xeon).", "levels of the glass in the DFT code, once with HSE06 and twice with dielectric-dependent PBE0, 6 runs (115 atoms): 568 to 1,178 s each on 16 vCPUs (Intel Xeon).", "melt and quench of the insulator on the channel with PET-MAD, 10 runs (288 atoms): 1,034 to 2,048 s each on 16 vCPUs (AMD EPYC, Intel Xeon).", "r²SCAN relaxation of the stack in the DFT code, 10 runs (384 atoms): 244 to 732 s each on 16 vCPUs (Intel Xeon)."]}